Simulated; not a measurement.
{"material": "amorphous Ti₀.₆Ga₀.₄O₁.₈ on InSb", "family": "amorphous insulators on silicon, germanium and other cubic channels", "design": {"channel": "InSb", "host": "Ti", "guest": "Ga", "share": 0.4, "nitrogen": 0}, "what": "one periodic stack of amorphous Ti₀.₆Ga₀.₄O₁.₈ and InSb(001), with two interfaces", "formula": "Ga28In48Ti42O138Sb40", "method": "A stack is periodic, with two abrupt interfaces on InSb(001), and has no native oxide, interlayer, hydrogen or fixed charge. Both of the channel's faces end in In. The insulator has just enough extra anions to take the electrons of the faces' cut bonds. The insulator was melted and quenched between the faces by the learned potential PET-MAD, with every mass set to 25 u, under restraints that keep the channel whole, its back bonds free of anions, the anions apart and the film unpolarised. Then r²SCAN relaxed it for up to about eight steps at one k-point, with the channel's inner planes held, and lined up the two sides by the potentials at their atoms. The insulator's edges are medians over 6 cells of the glass alone, which PET-MAD quenched and r²SCAN relaxed. They are from PBE0 with 1/ε∞ of exact exchange, in one snapshot of PET-MAD's zero-point and 300 K vibrations. The channel's edges are HSE06's at r²SCAN's lattice, with the valence edge raised as spin–orbit coupling raises r²SCAN's. The code is our DFT code, but for the channel's lattice and spin–orbit shift and the glass's ε∞, which are VASP's.", "check_against_measurements": {"summary": "This method failed its check, against internal photoemission from one group on 12 channels and photoemission from seven groups on silicon. Between channels, a change in the insulator's conduction edge over the channel's valence edge was 0.68 eV off (root mean square), where 0.5 was allowed and predicting no change gives 0.70. A change of insulator was 0.69 eV off for electrons, against 0.64, and 0.87 for holes, against 0.92. Without silica, both were about twice as far off as predicting no change. Against internal photoemission, the conduction edges of insulators other than silica lay 0.5 eV too low on silicon, on average, and 0.5 eV too high on germanium. Barriers for holes were 0.7 eV too high on average, and Al₂O₃'s and HfO₂'s on silicon 0.9 to 2.3 eV too high. Nine of the alloy channels weren't compared, SiGe among them. The channel's gap, which the barrier for electrons subtracts, is unchecked, as are the density, the permittivity and the bonds.", "properties": {}}, "caveats": ["The potential feels no long-range field, and it sets where the ions near the interface end up, and so the interface's dipole. Melting eight pairs again in r²SCAN moved their mean barriers by up to 0.7 eV, and the standard errors leave that out.", "A stack has a gap if r²SCAN gives it over 0.3 eV at its one k-point. The others are averaged in, and the mean is unsound if they are the majority.", "By our own rule, a cell is partly crystallised if its cations' strongest Bragg peak is over half a perfect crystal's. Glassy ones have 0.15 to 0.4 of it, and some lie between.", "The hybrid's gaps of these glasses can miss those of real films by about 2 eV either way. Silica's is 9.9 eV against a measured 8.9 (Afanas'ev and Stesmans, 2000)."], "caution": "Some of these results are doubtful; see the notes after them.", "this_stack": {"electron_barrier_ev": 1.855, "hole_barrier_ev": 3.286, "r2scan_gap_at_one_k_point_ev": 0.813}, "mean_of_all_stacks": {"electron_barrier_ev": 1.999, "hole_barrier_ev": 3.141, "percent_with_a_gap": 100.0}, "partly_crystallised": false, "strongest_bragg_peak_of_the_cations": 0.122, "mean_atom_of_the_channel_faces": {"bonds_to_insulator_anions": 2.25, "bonds_to_insulator_cations": 0.312, "bonds_along_the_face": 0.0, "share_with_under_four_bonds": 0.0}, "largest_force_left_ev_angstrom": 0.079, "quench_ps": 14.1, "structure_from_learned_potential": {"lattice_angstrom": [[13.113, 0.0, 0.0], [0.0, 13.113, 0.0], [0.0, 0.0, 34.846]], "sites_fractional": [["In", 0.9942, 0.9634, 0.4824], ["In", 0.2866, 0.2971, 0.4796], ["In", 0.9704, 0.5067, 0.4624], ["In", 0.26, 0.7696, 0.4655], ["In", 0.5234, 0.0382, 0.4722], ["In", 0.7656, 0.2688, 0.4625], ["In", 0.5574, 0.5337, 0.4666], ["In", 0.7689, 0.7607, 0.4827], ["Sb", 0.1303, 0.3857, 0.4287], ["Sb", 0.3714, 0.1391, 0.4284], ["Sb", 0.1227, 0.8841, 0.4223], ["Sb", 0.3878, 0.6281, 0.4264], ["Sb", 0.6288, 0.3794, 0.4173], ["Sb", 0.8868, 0.1139, 0.4292], ["Sb", 0.6358, 0.8845, 0.4308], ["Sb", 0.8632, 0.6475, 0.4185], ["In", 0.0067, 0.2518, 0.3805], ["In", 0.2559, 0.0092, 0.3779], ["In", 0.0035, 0.7545, 0.3754], ["In", 0.2545, 0.5035, 0.3786], ["In", 0.4961, 0.2485, 0.3767], ["In", 0.7538, 0.0028, 0.3787], ["In", 0.5088, 0.7596, 0.3795], ["In", 0.7556, 0.5065, 0.3744], ["Sb", 0.125, 0.125, 0.3293], ["Sb", 0.375, 0.375, 0.3293], ["Sb", 0.125, 0.625, 0.3293], ["Sb", 0.375, 0.875, 0.3293], ["Sb", 0.625, 0.125, 0.3293], ["Sb", 0.875, 0.375, 0.3293], ["Sb", 0.625, 0.625, 0.3293], ["Sb", 0.875, 0.875, 0.3293], ["In", 0.0, 0.0, 0.2822], ["In", 0.25, 0.25, 0.2822], ["In", 0.0, 0.5, 0.2822], ["In", 0.25, 0.75, 0.2822], ["In", 0.5, 0.0, 0.2822], ["In", 0.75, 0.25, 0.2822], ["In", 0.5, 0.5, 0.2822], ["In", 0.75, 0.75, 0.2822], ["Sb", 0.125, 0.375, 0.2352], ["Sb", 0.375, 0.125, 0.2352], ["Sb", 0.125, 0.875, 0.2352], ["Sb", 0.375, 0.625, 0.2352], ["Sb", 0.625, 0.375, 0.2352], ["Sb", 0.875, 0.125, 0.2352], ["Sb", 0.625, 0.875, 0.2352], ["Sb", 0.875, 0.625, 0.2352], ["In", 0.0, 0.25, 0.1882], ["In", 0.25, 0.0, 0.1882], ["In", 0.0, 0.75, 0.1882], ["In", 0.25, 0.5, 0.1882], ["In", 0.5, 0.25, 0.1882], ["In", 0.75, 0.0, 0.1882], ["In", 0.5, 0.75, 0.1882], ["In", 0.75, 0.5, 0.1882], ["Sb", 0.125, 0.125, 0.1411], ["Sb", 0.375, 0.375, 0.1411], ["Sb", 0.125, 0.625, 0.1411], ["Sb", 0.375, 0.875, 0.1411], ["Sb", 0.625, 0.125, 0.1411], ["Sb", 0.875, 0.375, 0.1411], ["Sb", 0.625, 0.625, 0.1411], ["Sb", 0.875, 0.875, 0.1411], ["In", 0.0067, 0.9947, 0.0941], ["In", 0.2445, 0.2501, 0.0935], ["In", 0.0084, 0.4921, 0.0936], ["In", 0.2453, 0.7527, 0.0914], ["In", 0.5148, 0.9812, 0.0958], ["In", 0.7456, 0.2548, 0.0957], ["In", 0.51, 0.4927, 0.0931], ["In", 0.7519, 0.7459, 0.093], ["Sb", 0.113, 0.3584, 0.042], ["Sb", 0.3843, 0.1137, 0.0574], ["Sb", 0.1282, 0.8828, 0.0418], ["Sb", 0.3732, 0.6119, 0.0485], ["Sb", 0.6462, 0.3837, 0.0447], ["Sb", 0.8652, 0.1177, 0.0548], ["Sb", 0.6226, 0.8571, 0.0422], ["Sb", 0.881, 0.6167, 0.0485], ["In", 0.9602, 0.2372, 0.9991], ["In", 0.298, 0.9855, 0.0032], ["In", 0.9998, 0.7425, 0.0015], ["In", 0.289, 0.448, 0.0076], ["In", 0.5169, 0.2343, 0.0148], ["In", 0.7304, 0.0161, 0.0057], ["In", 0.4816, 0.7345, 0.9965], ["In", 0.8127, 0.4702, 0.9937], ["O", 0.1276, 0.6641, 0.9816], ["O", 0.7838, 0.4913, 0.5612], ["O", 0.4722, 0.1037, 0.7915], ["O", 0.6729, 0.244, 0.6506], ["O", 0.6985, 0.814, 0.6276], ["O", 0.1266, 0.9144, 0.7034], ["O", 0.6348, 0.1304, 0.983], ["Ti", 0.067, 0.9926, 0.667], ["O", 0.1501, 0.4617, 0.5813], ["Ti", 0.4813, 0.119, 0.8453], ["Ti", 0.5632, 0.3171, 0.8817], ["Ga", 0.4251, 0.6731, 0.9047], ["Ga", 0.0307, 0.7833, 0.7984], ["Ga", 0.472, 0.3727, 0.8059], ["Ti", 0.8257, 0.852, 0.9255], ["Ti", 0.0064, 0.0203, 0.8528], ["O", 0.3919, 0.9555, 0.588], ["O", 0.693, 0.9319, 0.7381], ["Ga", 0.4468, 0.8049, 0.7516], ["O", 0.3345, 0.3589, 0.5705], ["O", 0.2415, 0.823, 0.8596], ["O", 0.1415, 0.004, 0.8879], ["Ti", 0.1482, 0.1518, 0.7874], ["Ga", 0.3368, 0.8678, 0.9342], ["O", 0.8813, 0.955, 0.7477], ["O", 0.3091, 0.6478, 0.933], ["O", 0.6344, 0.118, 0.5705], ["O", 0.5917, 0.925, 0.5911], ["Ga", 0.8898, 0.3548, 0.7857], ["O", 0.842, 0.7632, 0.8761], ["O", 0.443, 0.1651, 0.9618], ["O", 0.3559, 0.8657, 0.4922], ["O", 0.202, 0.454, 0.7887], ["O", 0.4065, 0.3855, 0.4957], ["O", 0.0663, 0.7304, 0.899], ["Ti", 0.6839, 0.2661, 0.7903], ["O", 0.344, 0.1079, 0.8587], ["O", 0.2006, 0.825, 0.9323], ["Ga", 0.4713, 0.6193, 0.8135], ["O", 0.5064, 0.5054, 0.6766], ["O", 0.7206, 0.7115, 0.7484], ["O", 0.2599, 0.0951, 0.7685], ["Ti", 0.6269, 0.6216, 0.7339], ["O", 0.6321, 0.6419, 0.5853], ["O", 0.9954, 0.1522, 0.871], ["O", 0.9324, 0.4325, 0.6087], ["Ti", 0.2595, 0.3688, 0.7537], ["O", 0.526, 0.6576, 0.9436], ["O", 0.0495, 0.7355, 0.5714], ["O", 0.0783, 0.1356, 0.677], ["O", 0.9331, 0.3296, 0.7333], ["O", 0.9248, 0.8202, 0.4995], ["O", 0.5096, 0.9166, 0.7719], ["O", 0.6662, 0.4613, 0.6243], ["O", 0.955, 0.5909, 0.5116], ["O", 0.0953, 0.0477, 0.8134], ["Ga", 0.4443, 0.7504, 0.6721], ["O", 0.0977, 0.3555, 0.9011], ["O", 0.6029, 0.1731, 0.4916], ["O", 0.5991, 0.7793, 0.8574], ["O", 0.9888, 0.3412, 0.8205], ["O", 0.7657, 0.8386, 0.8086], ["O", 0.275, 0.2241, 0.9113], ["O", 0.6813, 0.6271, 0.494], ["Ti", 0.8037, 0.2886, 0.9212], ["Ti", 0.0385, 0.3799, 0.5814], ["Ti", 0.8223, 0.9766, 0.6944], ["O", 0.0447, 0.0541, 0.5257], ["O", 0.1552, 0.7185, 0.5087], ["O", 0.3074, 0.0059, 0.9413], ["Ti", 0.4079, 0.4149, 0.6749], ["O", 0.0806, 0.3283, 0.6729], ["Ga", 0.7243, 0.7238, 0.8466], ["Ga", 0.1375, 0.2275, 0.6416], ["O", 0.4758, 0.3496, 0.9176], ["O", 0.7806, 0.614, 0.8184], ["Ga", 0.6796, 0.5105, 0.8267], ["Ti", 0.5669, 0.8916, 0.8866], ["Ga", 0.8895, 0.6176, 0.7855], ["Ga", 0.0037, 0.7151, 0.5208], ["Ti", 0.7668, 0.962, 0.8343], ["O", 0.9159, 0.7889, 0.9538], ["O", 0.4349, 0.8168, 0.9025], ["O", 0.8297, 0.1185, 0.7146], ["O", 0.5021, 0.7077, 0.7201], ["O", 0.6854, 0.3434, 0.9049], ["O", 0.8342, 0.6355, 0.6285], ["Ti", 0.4321, 0.0045, 0.6752], ["Ti", 0.1337, 0.8605, 0.8849], ["O", 0.6966, 0.5069, 0.7307], ["O", 0.4285, 0.5233, 0.5738], ["O", 0.7095, 0.7721, 0.9337], ["O", 0.4924, 0.9921, 0.5278], ["O", 0.4347, 0.2776, 0.8445], ["Ti", 0.1249, 0.1478, 0.5493], ["O", 0.3762, 0.8505, 0.9849], ["Ti", 0.0423, 0.2574, 0.7134], ["O", 0.4256, 0.5999, 0.8616], ["Ti", 0.8115, 0.4303, 0.7182], ["O", 0.3122, 0.4337, 0.7145], ["Ga", 0.6029, 0.3336, 0.62], ["O", 0.2839, 0.4092, 0.95], ["O", 0.8464, 0.4091, 0.476], ["O", 0.915, 0.3451, 0.8956], ["Ti", 0.639, 0.22, 0.5381], ["O", 0.4435, 0.0778, 0.7214], ["Ti", 0.9557, 0.6811, 0.8731], ["Ga", 0.3724, 0.2911, 0.9472], ["O", 0.9199, 0.5638, 0.8938], ["Ti", 0.2664, 0.7779, 0.8104], ["O", 0.7989, 0.1565, 0.9142], ["Ga", 0.392, 0.8825, 0.5411], ["Ti", 0.8166, 0.501, 0.6185], ["Ti", 0.3684, 0.0038, 0.7701], ["O", 0.1251, 0.956, 0.6245], ["O", 0.5116, 0.0599, 0.6399], ["O", 0.1582, 0.7857, 0.7797], ["Ti", 0.1808, 0.7353, 0.5609], ["O", 0.278, 0.6406, 0.5819], ["O", 0.1719, 0.2358, 0.8332], ["O", 0.832, 0.4629, 0.6711], ["O", 0.8888, 0.0284, 0.8192], ["Ti", 0.5074, 0.0444, 0.577], ["O", 0.4015, 0.4953, 0.7976], ["Ga", 0.4213, 0.6614, 0.5822], ["Ti", 0.3689, 0.2572, 0.6039], ["O", 0.9268, 0.9759, 0.6632], ["O", 0.1229, 0.5433, 0.9149], ["O", 0.3099, 0.466, 0.6397], ["O", 0.577, 0.4807, 0.5219], ["O", 0.0164, 0.1421, 0.7561], ["O", 0.9931, 0.655, 0.8224], ["O", 0.5711, 0.4253, 0.842], ["Ti", 0.4728, 0.2174, 0.7427], ["O", 0.1537, 0.2734, 0.7467], ["O", 0.8139, 0.8216, 0.6955], ["O", 0.6799, 0.0338, 0.8049], ["O", 0.753, 0.3892, 0.805], ["Ti", 0.0344, 0.281, 0.8624], ["O", 0.9605, 0.4666, 0.9652], ["O", 0.0771, 0.2421, 0.5933], ["O", 0.7229, 0.557, 0.9586], ["Ga", 0.2971, 0.2617, 0.8587], ["O", 0.8275, 0.3142, 0.9737], ["O", 0.6748, 0.5965, 0.8762], ["O", 0.5911, 0.5921, 0.7896], ["O", 0.5501, 0.1669, 0.8934], ["Ga", 0.2536, 0.9704, 0.6016], ["Ti", 0.285, 0.4881, 0.5914], ["O", 0.3225, 0.9133, 0.8024], ["O", 0.2214, 0.0904, 0.5769], ["Ti", 0.6041, 0.0145, 0.7617], ["O", 0.6621, 0.6492, 0.676], ["O", 0.2743, 0.2265, 0.6393], ["Ga", 0.6739, 0.5671, 0.5422], ["O", 0.8231, 0.21, 0.7858], ["O", 0.2376, 0.6408, 0.829], ["O", 0.9927, 0.1306, 0.9593], ["Ti", 0.6635, 0.6395, 0.9266], ["Ga", 0.2578, 0.0822, 0.9013], ["Ti", 0.7088, 0.1907, 0.6957], ["Ti", 0.5532, 0.1017, 0.9408], ["O", 0.625, 0.2216, 0.8314], ["O", 0.5597, 0.3186, 0.7695], ["O", 0.4658, 0.3303, 0.6329], ["O", 0.246, 0.8543, 0.5668], ["O", 0.1876, 0.2293, 0.5168], ["Ga", 0.2117, 0.4367, 0.9086], ["O", 0.278, 0.4127, 0.8635], ["O", 0.6214, 0.1523, 0.7384], ["O", 0.4812, 0.674, 0.6309], ["Ga", 0.2521, 0.8712, 0.6909], ["O", 0.032, 0.8649, 0.8425], ["O", 0.3903, 0.3266, 0.0002], ["O", 0.9791, 0.3661, 0.5368], ["Ga", 0.8448, 0.3983, 0.5284], ["O", 0.4531, 0.2888, 0.7027], ["O", 0.9255, 0.9627, 0.8961], ["O", 0.7065, 0.804, 0.5374], ["O", 0.7088, 0.0247, 0.6685], ["O", 0.5126, 0.9871, 0.8564], ["O", 0.4786, 0.7686, 0.5565], ["Ga", 0.6193, 0.9427, 0.6421], ["O", 0.3659, 0.2928, 0.7731], ["O", 0.7386, 0.3068, 0.7214], ["O", 0.8916, 0.4963, 0.761], ["Ga", 0.5856, 0.5752, 0.6377], ["Ti", 0.7968, 0.8292, 0.7533], ["O", 0.7128, 0.9366, 0.8808], ["O", 0.8098, 0.9703, 0.9572], ["O", 0.9203, 0.7501, 0.766], ["Ti", 0.6237, 0.7903, 0.5748], ["Ti", 0.8905, 0.0957, 0.7654], ["O", 0.3078, 0.7569, 0.6728], ["O", 0.3969, 0.7247, 0.7908], ["O", 0.5681, 0.3213, 0.5672], ["Ga", 0.4652, 0.4105, 0.5422], ["O", 0.4295, 0.1615, 0.5764], ["O", 0.3546, 0.8987, 0.7283], ["Ti", 0.174, 0.6735, 0.9349], ["Ti", 0.9929, 0.4615, 0.9173], ["O", 0.5527, 0.9666, 0.9346], ["O", 0.3041, 0.9799, 0.6576], ["Ti", 0.7655, 0.7298, 0.6582], ["Ga", 0.8973, 0.0668, 0.9312], ["O", 0.5115, 0.8812, 0.6727], ["Ti", 0.2794, 0.5146, 0.8248], ["O", 0.7652, 0.2778, 0.5264]]}, "structure_after_r2scan": {"lattice_angstrom": [[13.113, 0.0, 0.0], [0.0, 13.113, 0.0], [0.0, 0.0, 34.846]], "sites_fractional": [["In", 0.9984, 0.9667, 0.4845], ["In", 0.2797, 0.2987, 0.4775], ["In", 0.9677, 0.508, 0.4612], ["In", 0.2539, 0.7688, 0.4665], ["In", 0.5319, 0.0459, 0.4687], ["In", 0.7628, 0.2684, 0.4616], ["In", 0.5574, 0.5375, 0.4642], ["In", 0.7702, 0.7618, 0.4816], ["Sb", 0.1281, 0.389, 0.4281], ["Sb", 0.37, 0.1399, 0.4287], ["Sb", 0.1214, 0.8862, 0.4225], ["Sb", 0.3853, 0.6307, 0.4273], ["Sb", 0.6276, 0.3805, 0.4166], ["Sb", 0.888, 0.1144, 0.4311], ["Sb", 0.6381, 0.886, 0.4303], ["Sb", 0.8623, 0.6492, 0.4173], ["In", 0.0063, 0.251, 0.3808], ["In", 0.2563, 0.0088, 0.378], ["In", 0.0051, 0.7561, 0.3749], ["In", 0.2554, 0.5047, 0.3783], ["In", 0.4948, 0.2482, 0.3764], ["In", 0.7569, 0.0043, 0.3786], ["In", 0.508, 0.7604, 0.3796], ["In", 0.7553, 0.5059, 0.3737], ["Sb", 0.125, 0.125, 0.3293], ["Sb", 0.375, 0.375, 0.3293], ["Sb", 0.125, 0.625, 0.3293], ["Sb", 0.375, 0.875, 0.3293], ["Sb", 0.625, 0.125, 0.3293], ["Sb", 0.875, 0.375, 0.3293], ["Sb", 0.625, 0.625, 0.3293], ["Sb", 0.875, 0.875, 0.3293], ["In", 0.0, 0.0, 0.2822], ["In", 0.25, 0.25, 0.2822], ["In", 0.0, 0.5, 0.2822], ["In", 0.25, 0.75, 0.2822], ["In", 0.5, 0.0, 0.2822], ["In", 0.75, 0.25, 0.2822], ["In", 0.5, 0.5, 0.2822], ["In", 0.75, 0.75, 0.2822], ["Sb", 0.125, 0.375, 0.2352], ["Sb", 0.375, 0.125, 0.2352], ["Sb", 0.125, 0.875, 0.2352], ["Sb", 0.375, 0.625, 0.2352], ["Sb", 0.625, 0.375, 0.2352], ["Sb", 0.875, 0.125, 0.2352], ["Sb", 0.625, 0.875, 0.2352], ["Sb", 0.875, 0.625, 0.2352], ["In", 0.0, 0.25, 0.1882], ["In", 0.25, 0.0, 0.1882], ["In", 0.0, 0.75, 0.1882], ["In", 0.25, 0.5, 0.1882], ["In", 0.5, 0.25, 0.1882], ["In", 0.75, 0.0, 0.1882], ["In", 0.5, 0.75, 0.1882], ["In", 0.75, 0.5, 0.1882], ["Sb", 0.125, 0.125, 0.1411], ["Sb", 0.375, 0.375, 0.1411], ["Sb", 0.125, 0.625, 0.1411], ["Sb", 0.375, 0.875, 0.1411], ["Sb", 0.625, 0.125, 0.1411], ["Sb", 0.875, 0.375, 0.1411], ["Sb", 0.625, 0.625, 0.1411], ["Sb", 0.875, 0.875, 0.1411], ["In", 0.0039, 0.9971, 0.0938], ["In", 0.2408, 0.2524, 0.093], ["In", 0.0048, 0.4959, 0.0923], ["In", 0.2442, 0.7525, 0.0912], ["In", 0.5106, 0.9848, 0.0954], ["In", 0.7451, 0.2556, 0.0955], ["In", 0.5064, 0.4962, 0.0927], ["In", 0.7512, 0.7459, 0.0927], ["Sb", 0.107, 0.3567, 0.0399], ["Sb", 0.3781, 0.1138, 0.0551], ["Sb", 0.123, 0.8825, 0.0407], ["Sb", 0.369, 0.612, 0.0459], ["Sb", 0.6401, 0.381, 0.0439], ["Sb", 0.8607, 0.1169, 0.0521], ["Sb", 0.6183, 0.8582, 0.0414], ["Sb", 0.8759, 0.6187, 0.0455], ["In", 0.9525, 0.2341, 0.9948], ["In", 0.2886, 0.9846, 0.0014], ["In", 0.9904, 0.7498, 0.9983], ["In", 0.2824, 0.4464, 0.0059], ["In", 0.5098, 0.2334, 0.0121], ["In", 0.7203, 0.0181, 0.0036], ["In", 0.4768, 0.7393, 0.9951], ["In", 0.7992, 0.4679, 0.9934], ["O", 0.1146, 0.6668, 0.9779], ["O", 0.7806, 0.4909, 0.5596], ["O", 0.4651, 0.1061, 0.7884], ["O", 0.6618, 0.2396, 0.6472], ["O", 0.6937, 0.8086, 0.626], ["O", 0.1217, 0.915, 0.6896], ["O", 0.6228, 0.1291, 0.9793], ["Ti", 0.0613, 0.0121, 0.6609], ["O", 0.1436, 0.4687, 0.5743], ["Ti", 0.4632, 0.1165, 0.8436], ["Ti", 0.5557, 0.3177, 0.8778], ["Ga", 0.4137, 0.6701, 0.9028], ["Ga", 0.0261, 0.7898, 0.7965], ["Ga", 0.465, 0.3727, 0.8016], ["Ti", 0.8083, 0.8521, 0.9232], ["Ti", 0.9965, 0.0243, 0.8476], ["O", 0.3853, 0.9645, 0.5778], ["O", 0.6907, 0.9391, 0.7406], ["Ga", 0.4383, 0.8107, 0.7485], ["O", 0.3267, 0.3552, 0.5666], ["O", 0.2333, 0.8364, 0.8552], ["O", 0.124, 0.0075, 0.8868], ["Ti", 0.1386, 0.1585, 0.7862], ["Ga", 0.3287, 0.8703, 0.9317], ["O", 0.8816, 0.9602, 0.7404], ["O", 0.2957, 0.6412, 0.9286], ["O", 0.6401, 0.1141, 0.5674], ["O", 0.5841, 0.9194, 0.5901], ["Ga", 0.8962, 0.4032, 0.7848], ["O", 0.8296, 0.7677, 0.8743], ["O", 0.4313, 0.1665, 0.9579], ["O", 0.344, 0.873, 0.4918], ["O", 0.202, 0.4632, 0.7851], ["O", 0.4046, 0.3799, 0.4933], ["O", 0.0595, 0.7317, 0.8942], ["Ti", 0.6844, 0.2806, 0.7931], ["O", 0.3293, 0.1048, 0.8562], ["O", 0.1936, 0.8242, 0.9287], ["Ga", 0.4665, 0.6254, 0.8113], ["O", 0.4906, 0.5015, 0.6681], ["O", 0.7376, 0.7052, 0.7457], ["O", 0.2505, 0.1024, 0.7667], ["Ti", 0.6276, 0.6283, 0.734], ["O", 0.6308, 0.6387, 0.5829], ["O", 0.9812, 0.1576, 0.8645], ["O", 0.9288, 0.4375, 0.6071], ["Ti", 0.2527, 0.3737, 0.75], ["O", 0.5145, 0.6581, 0.9415], ["O", 0.0387, 0.7272, 0.5729], ["O", 0.068, 0.1479, 0.6798], ["O", 0.9177, 0.3416, 0.7357], ["O", 0.9254, 0.823, 0.4992], ["O", 0.5019, 0.9262, 0.7649], ["O", 0.6587, 0.4582, 0.6219], ["O", 0.9528, 0.5919, 0.5103], ["O", 0.0887, 0.0477, 0.8099], ["Ga", 0.4438, 0.7471, 0.6704], ["O", 0.0851, 0.3572, 0.8994], ["O", 0.611, 0.1788, 0.4888], ["O", 0.5842, 0.7779, 0.8527], ["O", 0.9851, 0.359, 0.819], ["O", 0.7615, 0.8443, 0.8073], ["O", 0.2646, 0.2264, 0.908], ["O", 0.6807, 0.6279, 0.4918], ["Ti", 0.7892, 0.2923, 0.9193], ["Ti", 0.0347, 0.3853, 0.5796], ["Ti", 0.8232, 0.9822, 0.688], ["O", 0.061, 0.053, 0.5283], ["O", 0.1497, 0.7311, 0.5112], ["O", 0.294, 0.007, 0.9387], ["Ti", 0.3953, 0.4081, 0.6673], ["O", 0.067, 0.3377, 0.674], ["Ga", 0.713, 0.7296, 0.8445], ["Ga", 0.1318, 0.2378, 0.6439], ["O", 0.4618, 0.3494, 0.9117], ["O", 0.7748, 0.6218, 0.8178], ["Ga", 0.6739, 0.5181, 0.8267], ["Ti", 0.5499, 0.89, 0.8827], ["Ga", 0.867, 0.6424, 0.779], ["Ga", 0.0008, 0.7156, 0.5212], ["Ti", 0.7668, 0.9617, 0.8374], ["O", 0.9093, 0.7971, 0.9492], ["O", 0.4214, 0.8137, 0.8989], ["O", 0.8238, 0.1223, 0.7087], ["O", 0.5022, 0.7114, 0.7192], ["O", 0.6714, 0.35, 0.9044], ["O", 0.8272, 0.6329, 0.6289], ["Ti", 0.424, 0.0039, 0.6734], ["Ti", 0.1257, 0.8637, 0.8826], ["O", 0.6809, 0.5065, 0.7287], ["O", 0.4213, 0.5234, 0.5694], ["O", 0.6996, 0.7673, 0.9335], ["O", 0.5098, 0.9911, 0.524], ["O", 0.4238, 0.2771, 0.8398], ["Ti", 0.1285, 0.1562, 0.5511], ["O", 0.3689, 0.8521, 0.9819], ["Ti", 0.0289, 0.268, 0.7148], ["O", 0.4164, 0.6007, 0.8585], ["Ti", 0.7953, 0.4269, 0.7159], ["O", 0.2991, 0.4277, 0.708], ["Ga", 0.5892, 0.3315, 0.6179], ["O", 0.2706, 0.4073, 0.948], ["O", 0.8432, 0.4109, 0.4744], ["O", 0.9008, 0.349, 0.8924], ["Ti", 0.6419, 0.2212, 0.5369], ["O", 0.4121, 0.0915, 0.716], ["Ti", 0.9444, 0.6859, 0.8695], ["Ga", 0.3641, 0.2941, 0.9443], ["O", 0.9095, 0.5663, 0.8887], ["Ti", 0.2607, 0.783, 0.8077], ["O", 0.7766, 0.1622, 0.909], ["Ga", 0.412, 0.887, 0.5348], ["Ti", 0.8089, 0.4994, 0.6166], ["Ti", 0.3594, 0.0124, 0.7651], ["O", 0.1197, 0.0238, 0.6164], ["O", 0.5035, 0.0543, 0.637], ["O", 0.1529, 0.7924, 0.7771], ["Ti", 0.1707, 0.7416, 0.5646], ["O", 0.2751, 0.6445, 0.5794], ["O", 0.1647, 0.2394, 0.8301], ["O", 0.8195, 0.4523, 0.6688], ["O", 0.8838, 0.0273, 0.8125], ["Ti", 0.5129, 0.0459, 0.5749], ["O", 0.3995, 0.4994, 0.7948], ["Ga", 0.4168, 0.6622, 0.5794], ["Ti", 0.3461, 0.243, 0.5968], ["O", 0.9236, 0.9857, 0.6548], ["O", 0.1099, 0.5442, 0.9116], ["O", 0.2955, 0.4681, 0.6343], ["O", 0.5728, 0.4814, 0.519], ["O", 0.003, 0.1542, 0.7566], ["O", 0.9785, 0.6652, 0.8187], ["O", 0.5674, 0.4249, 0.8372], ["Ti", 0.467, 0.2192, 0.7376], ["O", 0.1437, 0.28, 0.7457], ["O", 0.8048, 0.8309, 0.6926], ["O", 0.673, 0.0322, 0.8099], ["O", 0.758, 0.4039, 0.8038], ["Ti", 0.0139, 0.2896, 0.8616], ["O", 0.9438, 0.4723, 0.9618], ["O", 0.0776, 0.2507, 0.5941], ["O", 0.711, 0.5512, 0.9559], ["Ga", 0.287, 0.2677, 0.8563], ["O", 0.8186, 0.3131, 0.9709], ["O", 0.6641, 0.5977, 0.8744], ["O", 0.5891, 0.6026, 0.7885], ["O", 0.5338, 0.1658, 0.8894], ["Ga", 0.2539, 0.9885, 0.5975], ["Ti", 0.2783, 0.4894, 0.586], ["O", 0.318, 0.9156, 0.7958], ["O", 0.2491, 0.1257, 0.5763], ["Ti", 0.6013, 0.0213, 0.7653], ["O", 0.6541, 0.6481, 0.6746], ["O", 0.2687, 0.2402, 0.6414], ["Ga", 0.671, 0.5649, 0.5395], ["O", 0.793, 0.1953, 0.7813], ["O", 0.2322, 0.6462, 0.826], ["O", 0.974, 0.1357, 0.9508], ["Ti", 0.6515, 0.6359, 0.9253], ["Ga", 0.2426, 0.0853, 0.8996], ["Ti", 0.6971, 0.1873, 0.6925], ["Ti", 0.5398, 0.1011, 0.9374], ["O", 0.6295, 0.2324, 0.8342], ["O", 0.5582, 0.3095, 0.7686], ["O", 0.4504, 0.324, 0.6267], ["O", 0.2148, 0.8624, 0.578], ["O", 0.1749, 0.2382, 0.5162], ["Ga", 0.2001, 0.4385, 0.9066], ["O", 0.2671, 0.4172, 0.861], ["O", 0.6036, 0.1382, 0.7306], ["O", 0.4816, 0.6792, 0.6271], ["Ga", 0.2483, 0.8672, 0.6847], ["O", 0.0228, 0.8701, 0.841], ["O", 0.391, 0.333, 0.9959], ["O", 0.9764, 0.3646, 0.5353], ["Ga", 0.8433, 0.3997, 0.5267], ["O", 0.4579, 0.2964, 0.6989], ["O", 0.8894, 0.9737, 0.8856], ["O", 0.7057, 0.8026, 0.5365], ["O", 0.7026, 0.0197, 0.6651], ["O", 0.4964, 0.9833, 0.8515], ["O", 0.4795, 0.7661, 0.5525], ["Ga", 0.6128, 0.9356, 0.6409], ["O", 0.3623, 0.2996, 0.7674], ["O", 0.7237, 0.305, 0.7182], ["O", 0.8818, 0.5203, 0.7551], ["Ga", 0.5802, 0.5736, 0.635], ["Ti", 0.794, 0.8438, 0.7504], ["O", 0.6944, 0.9287, 0.8804], ["O", 0.7947, 0.9739, 0.9532], ["O", 0.9193, 0.7691, 0.7623], ["Ti", 0.6225, 0.7853, 0.5733], ["Ti", 0.8782, 0.099, 0.7622], ["O", 0.3069, 0.7502, 0.6713], ["O", 0.3919, 0.7297, 0.7878], ["O", 0.5701, 0.324, 0.564], ["Ga", 0.4629, 0.408, 0.5395], ["O", 0.4435, 0.1666, 0.5741], ["O", 0.3478, 0.9035, 0.7225], ["Ti", 0.1622, 0.6744, 0.9315], ["Ti", 0.9803, 0.4667, 0.9147], ["O", 0.533, 0.9664, 0.9304], ["O", 0.303, 0.9739, 0.6507], ["Ti", 0.7598, 0.7277, 0.6581], ["Ga", 0.8742, 0.0708, 0.9253], ["O", 0.5065, 0.8797, 0.6714], ["Ti", 0.2771, 0.5202, 0.8227], ["O", 0.7677, 0.2773, 0.5259]]}, "definitions": "The barrier for holes is the channel's valence edge less the insulator's, and that for electrons is the insulator's conduction edge less the channel's. By our own rule, the glass's valence edge passes over one filled level for every 20 anions, which in oxides usually puts it 0.2 to 0.7 eV under the highest, and with nitrogen can put it further. Its conduction edge passes over up to as many empty levels that are spread over fewer than ten atoms.", "notes_on_the_results": {"caveats": ["The channel has next to no gap in this calculation, and any that the real one has would lower the barrier for electrons."]}, "run_times": ["r²SCAN and HSE06 on the channel's crystal in our DFT code (8 atoms): 59 s on 16 vCPUs (AMD EPYC).", "melt, quench and vibrations of the glass with PET-MAD, 6 runs (112 atoms): 2,426 to 2,593 s each on 4 vCPUs (AMD EPYC).", "r²SCAN relaxation of the glass in our DFT code, 6 runs (112 atoms): 169 to 519 s each on 16 vCPUs (AMD EPYC).", "levels of the glass in our DFT code, once with HSE06 and twice with dielectric-dependent PBE0, 6 runs (112 atoms): 354 to 638 s each on 16 vCPUs (AMD EPYC).", "melt and quench of the insulator on the channel with PET-MAD, 10 runs (296 atoms): 779 to 1,493 s each on 16 vCPUs (Intel Xeon).", "r²SCAN relaxation of the stack in our DFT code, 10 runs (296 atoms): 512 to 1,084 s each on 16 vCPUs (AMD EPYC, Intel Xeon)."]}